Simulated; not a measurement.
{"formula": "La2Ni2Al", "space_group": "C2/c", "property": "electric field gradients and quadrupole couplings", "method": {"name": "r²SCAN", "program": "our DFT code", "known_error": "In our tests on 74 crystals, 83 quadrupole couplings of various elements lay typically 10% from the measured ones, and within 25% four times in five, though small ones can be far off."}, "notes": ["The gradients are for atoms at rest. Vzz is the tensor's principal value of largest size. A coupling is the size of eQVzz/h, for the isotope's tabulated quadrupole moment Q (Stone, IAEA, INDC(NDS)-0833, 2021).", "The gradient at Ni is less sure than the known error says. In our repeats of gradients over 0.3 × 10²¹ V/m² that passed our other checks, our DFT code's and VASP's sizes differed by over a quarter at 17 of 48 sites of Ni and 12 of 44 of Ir, against 4% of all others."], "caution": "Some of these results are doubtful; see the notes after them.", "values": {"sites": {"La": {"Vzz_1e21_V_per_m2": 10.6, "asymmetry": 0.66, "isotope": "139La", "quadrupole_coupling_size_MHz": 52.7, "highest_NQR_line_MHz": 10.8}, "Ni": {"Vzz_1e21_V_per_m2": 6.94, "asymmetry": 0.11, "isotope": "61Ni", "quadrupole_coupling_size_MHz": 27.2, "highest_NQR_line_MHz": 13.6}, "Al": {"Vzz_1e21_V_per_m2": -0.77, "asymmetry": 0.32, "Vzz_axis": "at 58° to its shortest bond (to Ni)", "isotope": "27Al", "quadrupole_coupling_size_MHz": 2.71, "highest_NQR_line_MHz": 0.798}}}, "structure": {"cell": {"a": 9.613, "b": 5.607, "c": 7.998, "beta": 104.87}, "sites": [["La", "8f", 0.1469, 0.1539, 0.1475], ["Ni", "8f", 0.1312, 0.3668, 0.5027], ["Al", "4e", 0, 0.636, 0.25]], "relaxed_in": "r²SCAN", "starting_structure": "a calculated one from the Alexandria database"}, "ground_state": {"method": "r²SCAN", "program": "our DFT code", "energy_above_hull_meV_per_atom": 15, "magnetic_order": "none"}, "notes_on_the_results": {"notes": ["By Löwdin's projections, Al's p orbital along the axis of Vzz holds 0.85 electrons, and the two across it 0.79 each on average. These counts move charge from anions to cations, so they compare only between sites with like neighbours, and to about 0.03 electron. In our tests an imbalance of under 0.2 electron followed the gradient poorly.", "At La and Ni, a coarser mesh of k-points may change the gradient by up to a quarter, or by 0.04 × 10²¹ V/m² where it is small."]}, "run_times": {"this_property": ["Our DFT code, r²SCAN single point with electric field gradients, 2 runs (10 atoms): 29 s (918 k-points) and 41 s (1,920 k-points) on 16 vCPUs (AMD EPYC).", "Our DFT code, r²SCAN single point (10 atoms, 450 k-points): 23 s on 16 vCPUs (AMD EPYC).", "Together these used 25 vCPU-minutes."]}}